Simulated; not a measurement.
{"formula": "SrYAgTe3", "space_group": "Cmcm", "property": "surface energy and band edges", "of": {"face": "(0 1 0)", "termination": "Sr, with 2 Te at 1.42 Å beneath it as cut"}, "method": {"name": "r²SCAN+rVV10 on a slab, with HSE06 for the band edges that are marked so", "program": "dft", "known_error": "In our tests on ten faces, ionisation energies were on average 0.4 eV off in HSE06 and 0.8 in r²SCAN, and up to 1.1 and 1.7 too low (MgO), and seven faces' affinities 0.3 and 0.4 eV off on average, and up to 0.9 and 1.2; the surface energy is untested."}, "notes": ["The band edges are the crystal's own, and leave out the face's states in the gap.", "The cut breaks 16.0 Sr–Te (3.33 to 3.87 Å) bonds per nm², for the two new faces together.", "The slab is bare and stoichiometric. A learned potential (PET-OMat) chose its cut and starting positions, from which r²SCAN+rVV10 relaxed it, with its middle held. A reconstruction may have been missed.", "The remaining notes are on the crystal's structure and ground state.", "r²SCAN+rVV10 puts Cu's and Ag's filled d levels too high, so such a compound's gap is typically 0.6 to 1.1 eV too narrow, and can close.", "With spin–orbit coupling a gap in r²SCAN+rVV10 is usually too narrow, so it needn't be nearer the real one than the gap without."], "caution": "The crystal's structure or ground state is in some doubt; see the notes after the results.", "values": {"surface_energy_J_per_m2": 0.55, "ionisation_energy_eV": 3.47, "electron_affinity_eV": 2.37, "ionisation_energy_hse06_eV": 3.65, "electron_affinity_hse06_eV": 2.21, "gap_at_face_eV": 0.94, "filled_surface_states_above_valence_top_eV": 0.15, "tensile_surface_stress_averaged_over_directions_N_per_m": -0.5, "outer_atoms_move_out_from_slab_middle_A": {"Sr": -0.73}}, "structure": {"cell": {"a": 4.409, "b": 14.651, "c": 11.358}, "sites": [["Ag", "4c", 0, 0.4717, 0.25], ["Sr", "4c", 0, 0.7599, 0.25], ["Y", "4a", 0, 0, 0], ["Te", "4c", 0, 0.0892, 0.25], ["Te", "8f", 0, 0.3571, 0.0556]], "relaxed_in": "r²SCAN+rVV10", "starting_structure": "a calculated one, made by putting other elements into a structure from the Materials Project or the Crystallography Open Database and relaxing it with the learned potential PET-OMat", "slab": {"atoms": 36, "thickness_A": 22.0, "surface_cell": {"a": 4.41, "b": 11.36, "gamma": 90.0}}}, "ground_state": {"method": "r²SCAN+rVV10", "program": "dft", "energy_above_hull_meV_per_atom": 11, "magnetic_order": "none"}, "notes_on_the_results": {"notes": ["The values leave out spin–orbit coupling, which takes the crystal's gap from 1.10 to 0.85 eV, and can move both band edges.", "The remaining notes are on the crystal's structure and ground state.", "The crystal lies 11 meV per atom above another structure of this formula, one from OQMD in space group Pnma."]}, "run_times": {"this_property": ["The learned potential PET-OMat, first guess at the structure, which DFT may not use (12 atoms): 12 s on 4 vCPUs (AMD EPYC).", "The learned potential PET-OMat, screening and relaxations of candidate slabs, 3 runs (at most 128 atoms): from 66 s (1 face) to 6.8 min (14 faces) on 16 vCPUs (AMD EPYC), summing to 9.0 min.", "r²SCAN+rVV10 relaxation in a fixed cell, 6 runs (cell with vacuum): from 27 s (24 atoms, 8 k-points, 6 steps) to 61 s (48 atoms, 8 k-points, 5 steps) on 16 vCPUs (AMD EPYC), summing to 4.1 min.", "r²SCAN+rVV10 single point, 7 runs: from 11 s (24 atoms, 21 k-points, cell with vacuum) to 72 s (60 atoms, 14 k-points, cell with vacuum) on 16 vCPUs (AMD EPYC), summing to 3.9 min.", "r²SCAN+rVV10 single point, 7 runs: from 27 s (12 atoms, 60 k-points) to 63 s (24 atoms, 10 k-points, cell with vacuum) on 4 vCPUs (AMD EPYC), summing to 4.8 min.", "r²SCAN+rVV10 single point with band energies, 3 runs (cell with vacuum): from 61 s (36 atoms, 21 k-points, bands at 21 k-points) to 2.6 min (60 atoms, 14 k-points, bands at 15 k-points) on 16 vCPUs (AMD EPYC), summing to 6.1 min.", "r²SCAN+rVV10 single point with band energies, 2 runs (12 atoms, bands at 1 k-point): 10 s (24 k-points) and 15 s (48 k-points) on 4 vCPUs (AMD EPYC).", "HSE06 single point with band energies (12 atoms, 48 k-points, bands at 1 k-point): 44 s on 16 vCPUs (AMD EPYC).", "HSE06 single point, 3 runs (cell with vacuum): from 1.7 min (24 atoms, 8 k-points) to 2.3 min (36 atoms, 4 k-points) on 16 vCPUs (AMD EPYC), summing to 5.8 min.", "Together these used 8.3 vCPU-hours.", "These runs were for 3 cuts of its faces together."]}}